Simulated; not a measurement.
{"formula": "La2I2Cl", "space_group": "R-3m", "property": "relaxed structure and formation energy", "method": {"name": "r²SCAN+rVV10", "program": "dft", "known_error": "On layered crystals in our tests, it missed measured formation enthalpies by 0.08 eV per atom and volumes by 1.9% on average. Its competing phases and elements may have used any of our builds. Put on one zero, their energies agreed within 0.13 meV per atom in nine of ten, but about one magnetic run in fifty ended in another state."}, "notes": ["The values with spin–orbit coupling rest on a further run, with no atom moved. All the others leave it out.", "The hull is built from a list of measured and predicted phases of these elements, in the same method. Most of those were relaxed by a learned potential and then loosely by DFT, which in a few left the potential's cell as it was.", "The states at the Fermi level are averaged over about 0.1 eV.", "The formation energy is relative to double hcp La, solid I₂ and Cl₂ molecules.", "Our list of phases has no other structure of this formula, so none was compared."], "values": {"formation_energy_eV_per_atom": -1.753, "energy_above_hull_meV_per_atom": 33, "cohesive_energy_eV_per_atom": 4.29, "band_gap_eV": 0.0, "states_at_fermi_level_per_eV_per_atom": 0.49, "unenhanced_sommerfeld_coefficient_mJ_per_K2_per_mol_of_atoms": 1.15, "density_g_per_cm3": 5.56, "volume_Å3_per_atom": 33.89, "magnetic_order": "none", "formation_energy_with_spin_orbit_eV_per_atom": -1.743, "band_gap_with_spin_orbit_eV": 0.0, "states_at_fermi_level_with_spin_orbit_per_eV_per_atom": 0.49, "dimensions_of_bonding": 2, "is_polar": false, "nearest_neighbours_Å": {"La–Cl": 2.9, "La–I": 3.25}, "neighbours": {"La": "3 Cl at 2.90 Å, 3 I at 3.25 Å and 3 La at 3.88 Å [LaCl₃I₃ octahedron, angles 83 to 96°]", "I": "3 La at 3.25 Å", "Cl": "6 La at 2.90 Å"}, "lowest_mixture_of_other_formulas": [{"formula": "LaI", "space_group": "P6_3/mmc", "share_of_atoms": 0.533, "formation_energy_eV_per_atom": -1.293, "structure_is_from": "the Materials Project"}, {"formula": "LaCl3", "space_group": "P6_3/m", "share_of_atoms": 0.267, "formation_energy_eV_per_atom": -2.871, "structure_is_from": "the Materials Project"}, {"formula": "LaI2", "space_group": "P6_3/mmc", "share_of_atoms": 0.2, "formation_energy_eV_per_atom": -1.654, "structure_is_by_analogy": true}], "energy_above_that_mixture_meV_per_atom": 33}, "structure": {"cell": {"a": 4.313, "c": 31.555}, "sites": [["La", "6c", 0, 0, 0.3805], ["I", "6c", 0, 0, 0.2202], ["Cl", "3a", 0, 0, 0]], "relaxed_in": "r²SCAN+rVV10", "before_relaxation": {"source": "a calculated one from the Alexandria database", "space_group": "R-3m", "cell": {"a": 4.35, "c": 34.018}, "sites": [["La", "6c", 0, 0, 0.377], ["I", "6c", 0, 0, 0.2288], ["Cl", "3a", 0, 0, 0]]}}, "notes_on_the_results": {"notes": ["DFT reaches this structure both by itself and after a learned potential has taken the relaxation's first steps. No distortion of lower symmetry was looked for, except any that an order of spins or orbitals brings, so the crystal may be unstable against one.", "Through its 3 I and 3 Cl, La shares edges with 9 La, and corners with 3 La (La–Cl–La 180°).", "The strongest bonds, judged by their lengths, form layers, and the shortest contact between those is I–I at 4.20 Å.", "The LaI₂ in the mixture lies 9 meV per atom below a measured form, which is in space group I4/mmm (COD 1529708).", "No lower state came from starting with parallel or opposed spins. The first, coarse run had moments, which died in the relaxation."]}, "run_times": {"relaxation_and_ground_state": ["The learned potential PET-MAD, first guess at the structure, which DFT may not use (5 atoms): 19 s on 4 vCPUs (AMD EPYC).", "r²SCAN+rVV10 single point, 13 runs: from 3 s (5 atoms, 121 k-points, light settings) to 13 s (10 atoms, 72 k-points, spin-polarised, light settings) on 4 vCPUs, summing to 94 s.", "r²SCAN+rVV10 relaxation, 5 runs (5 atoms): from 4 s (100 k-points, 2 steps) to 52 s (338 k-points, spin-polarised, 6 steps) on 4 vCPUs, summing to 2.1 min.", "r²SCAN+rVV10 single point with band energies (5 atoms, 338 k-points, bands at 156 k-points): 26 s on 4 vCPUs (Intel Xeon Platinum 8259CL).", "r²SCAN+rVV10 single point with density of states (5 atoms, 121 k-points, 968-point k-mesh for the density of states): 11 s on 4 vCPUs (AMD EPYC).", "r²SCAN+rVV10+SOC single point with density of states (5 atoms, 121 k-points, 968-point k-mesh for the density of states): 26 s on 4 vCPUs (Intel Xeon 6975P-C).", "Together these used 20 vCPU-minutes."]}}